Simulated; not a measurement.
{"formula": "YScZn2", "space_group": "Fm-3m", "property": "plasma frequency and Fermi velocity", "method": {"name": "r²SCAN", "program": "The DFT code and BoltzTraP2 26.3.1", "known_error": "In our tests on 28 metals, its plasma frequencies missed the measured ones by 13% in the median and were mostly too high, most of all in the magnets Fe and FeSn, at 1.7 and 2.6 times the measured."}, "notes": ["BoltzTraP2 interpolated the bands from 220 irreducible k-points. The sums over the Fermi surface are at 300 K, without spin–orbit coupling. The plasma frequency is Drude's, unscreened. All electrons are taken to have one mean free path λ, which isn't calculated. Correlations that make electrons heavier are left out."], "values": {"plasma_frequency_eV": 4.2, "rms_fermi_velocity_1e5_m_per_s": 4.08, "resistivity_times_mean_free_path_1e-16_ohm_m2": 12.2}, "structure": {"cell": {"a": 6.904}, "sites": [["Y", "4a", 0, 0, 0], ["Sc", "4b", 0.5, 0.5, 0.5], ["Zn", "8c", 0.25, 0.25, 0.25]], "relaxed_in": "r²SCAN", "starting_structure": "a calculated one from the Alexandria database"}, "ground_state": {"method": "r²SCAN", "program": "dft", "energy_above_hull_meV_per_atom": 15, "magnetic_order": "none"}, "notes_on_the_results": {"notes": ["On their own k-mesh, these sums have 0.83 states per eV and atom at the Fermi level."]}, "run_times": {"this_property": ["r²SCAN single point with band energies, 5 runs (4 atoms, 8×8×8 k-mesh): from 5 s (bands at 45 k-points) to 10 s (bands at 320 k-points) on 4 vCPUs (AMD EPYC), summing to 37 s.", "BoltzTraP2, band interpolation and Boltzmann transport, 3 runs (4 atoms, 5 bands): from 7 s (45 irreducible k-points) to 8 s (220 irreducible k-points) on 4 vCPUs, summing to 23 s.", "Together these used 4.0 vCPU-minutes."]}}